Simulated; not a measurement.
{"formula": "Rb3SbS3", "space_group": "P2_13", "property": "relaxed structure and formation energy", "method": {"name": "r²SCAN+rVV10", "program": "dft", "known_error": "On compounds with a large volume per atom in our tests, it missed measured formation enthalpies by 0.06 eV per atom and volumes by 1.7% on average. Its competing phases and elements may have used one too. Put on one zero, their energies agreed within 0.13 meV per atom in nine of ten, but about one magnetic run in fifty ended in another state."}, "notes": ["A learned potential took the relaxation's first steps, and DFT finished it. No distortion of lower symmetry was looked for, except any that an order of spins or orbitals brings, so the crystal may be unstable against one.", "The values with spin–orbit coupling rest on a further run, with no atom moved. All the others leave it out.", "The hull is built from a list of measured and predicted phases of these elements, in the same method. Most of those were relaxed by a learned potential and then loosely by DFT, which in a few left the potential's cell as it was.", "A label such as Rb1 counts that element's sites, in the structure's order.", "The formation energy is relative to bcc Rb, rhombohedral Sb and orthorhombic S₈.", "The gap in r²SCAN+rVV10 is typically 20 to 30% too narrow, by our tests."], "structure": {"cell": {"a": 9.769}, "sites": [["Rb", "4a", 0.0601, 0.0601, 0.0601], ["Rb", "4a", 0.5656, 0.5656, 0.5656], ["Rb", "4a", 0.8216, 0.8216, 0.8216], ["Sb", "4a", 0.2789, 0.2789, 0.2789], ["S", "12b", 0.0406, 0.2553, 0.3483]], "relaxed_in": "r²SCAN+rVV10", "before_relaxation": {"source": "a calculated one from the Materials Project", "space_group": "P2_13", "cell": {"a": 9.893}, "sites": [["Rb", "4a", 0.059, 0.059, 0.059], ["Rb", "4a", 0.5631, 0.5631, 0.5631], ["Rb", "4a", 0.8218, 0.8218, 0.8218], ["Sb", "4a", 0.2768, 0.2768, 0.2768], ["S", "12b", 0.0409, 0.2557, 0.3453]]}}, "values": {"formation_energy_eV_per_atom": -1.165, "energy_above_hull_meV_per_atom": 0, "cohesive_energy_eV_per_atom": 3.24, "band_gap_eV": 3.01, "gap_is_direct": false, "least_direct_gap_eV": 3.1, "density_g_per_cm3": 3.38, "volume_Å3_per_atom": 33.3, "magnetic_order": "none", "formation_energy_with_spin_orbit_eV_per_atom": -1.163, "band_gap_with_spin_orbit_eV": 2.98, "least_direct_gap_with_spin_orbit_eV": 3.05, "dimensions_of_bonding": 3, "is_polar": false, "nearest_neighbours_Å": {"Sb–S": 2.44, "Rb–S": 3.26}, "neighbours": {"Rb1": "6 S (3 at 3.26 and 3 at 3.41 Å)", "Rb2": "6 S (3 at 3.26 and 3 at 3.43 Å)", "Rb3": "6 S (3 at 3.55 and 3 at 3.63 Å) [RbS₆ octahedron, angles 83 to 105°]", "Sb": "3 S at 2.44 Å [SbS₃ trigonal pyramid]", "S": "1 Sb at 2.44 Å and 6 Rb at 3.26 to 3.63 Å"}, "shortest_distances_of_other_pairs_Å": {"Rb–Sb": 3.7, "Rb–Rb": 3.86}, "lowest_mixture_of_other_formulas": [{"formula": "Rb4Sb2S5", "space_group": "Cm", "share_of_atoms": 0.786, "formation_energy_eV_per_atom": -1.028, "structure_is_from": "Alexandria"}, {"formula": "Rb2S", "space_group": "Fm-3m", "share_of_atoms": 0.214, "formation_energy_eV_per_atom": -1.227, "structure_is_from": "the Materials Project"}], "energy_above_that_mixture_meV_per_atom": -95}, "notes_on_the_results": {"notes": ["Learned potentials relaxed some other structures of this formula and put them higher, and DFT didn't calculate them. The nearest is in space group Pna2_1, and is estimated to lie about 70 meV per atom higher.", "The relaxed crystal is itself among the listed phases, one from the Materials Project, and the Materials Project or the COD lists a sample in its space group.", "No moments survive from a start with parallel spins.", "The band gap is indirect, from a point near k = (0.43, 0, 0) to R. The least direct gap lies at a point near k = (0.33, 0.33, 0.33). Here k is in the reciprocal axes of the conventional cell."]}, "run_times": {"relaxation_and_ground_state": ["r²SCAN+rVV10 single point, 2 runs (28 atoms): 15 s (54 k-points) and 18 s (3×3×3 k-mesh, spin-polarised) on 16 vCPUs (AMD EPYC).", "r²SCAN+rVV10 single point (28 atoms, 2×2×2 k-mesh): 19 s on 4 vCPUs (AMD EPYC).", "r²SCAN+rVV10 relaxation (28 atoms, 3×3×3 k-mesh, 6 steps): 19 s on 16 vCPUs (AMD EPYC).", "r²SCAN+rVV10 single point with band energies, 3 runs (28 atoms, 3×3×3 k-mesh): from 17 s (bands at 7 k-points) to 26 s (bands at 19 k-points) on 16 vCPUs (AMD EPYC), summing to 64 s.", "r²SCAN+rVV10+SOC single point with band energies, 2 runs (28 atoms, 2×2×2 k-mesh, bands at 10 k-points): 32 to 45 s each on 16 vCPUs (AMD EPYC).", "Together these used 53 vCPU-minutes."]}}